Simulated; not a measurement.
{"formula": "BaClF", "space_group": "P4/nmm", "property": "band gap", "method": {"name": "HSE06, without phonons or spin–orbit coupling, but for the values that name the coupling", "program": "dft"}, "structure": {"origin_choice": 2, "cell": {"a": 4.405, "c": 7.24}, "sites": [["Ba", "2c", 0.25, 0.25, 0.2039], ["Cl", "2c", 0.25, 0.25, 0.6495], ["F", "2a", 0.75, 0.25, 0]], "relaxed_in": "r²SCAN", "starting_structure": "a measured one from the Crystallography Open Database"}, "values": {"band_gap_eV": 6.83, "gap_type": "direct", "valence_top_at": "Γ", "conduction_bottom_at": "Γ", "least_direct_gap_eV": 6.83, "band_gap_with_spin_orbit_eV": 6.79}, "ground_state": {"method": "r²SCAN", "program": "dft", "energy_above_hull_meV_per_atom": 0, "band_gap_eV": 5.95, "magnetic_order": "none"}, "notes_on_the_results": {"notes": ["The gap with spin–orbit coupling is HSE06's, less the 0.04 eV that the coupling takes from the gap in r²SCAN on this structure."], "on_the_method": {"known_error": "In our tests on 19 halides to which it gave over 6 eV, HSE06 was 2 eV narrower than the measured gap on average."}}, "run_times": {"this_property": ["HSE06 single point with band energies (6 atoms, 75 k-points, bands at 5 k-points): 9 s on 16 vCPUs (AMD EPYC).", "r²SCAN+SOC single point with band energies (6 atoms, 64 k-points, with a search for the band edges over many further k-points): 6 s on 16 vCPUs (AMD EPYC).", "Together these used 4.0 vCPU-minutes.", "Of these, the runs added for a study of the band edges with spin–orbit coupling (methods run: r²SCAN+SOC) used 96 vCPU-seconds.", "A calculation may also rest on runs that weren't added for it."]}}